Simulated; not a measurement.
{"formula": "MgCr2O7", "space_group": "P2_1", "property": "electric field gradients and quadrupole couplings", "method": {"name": "r²SCAN", "program": "dft", "known_error": "In our tests on 74 crystals, 83 quadrupole couplings of various elements lay typically 10% from the measured ones, and within 25% four times in five, though small ones can be far off."}, "notes": ["The gradients are for atoms at rest. Vzz is the tensor's principal value of largest size. A coupling is the size of eQVzz/h, for the isotope's tabulated quadrupole moment Q (Stone, IAEA, INDC(NDS)-0833, 2021). A site's number counts its element's sites in the structure's order.", "The remaining notes are on the crystal's structure and ground state.", "In a chromate or an alkali metal's vanadate, the gap in r²SCAN can be too wide, as four were by 15 to 23% in our tests."], "caution": "Some of these results are doubtful; see the notes after them.", "structure": {"cell": {"a": 6.669, "b": 6.744, "c": 6.56, "beta": 103.74}, "sites": [["Mg", "2a", 0.0299, 0, 0.1471], ["Cr", "2a", 0.0828, 0.5017, 0.348], ["Cr", "2a", 0.4384, 0.5818, 0.7591], ["O", "2a", 0.0316, 0.6904, 0.1894], ["O", "2a", 0.0592, -0.0009, 0.4865], ["O", "2a", 0.2784, 0.498, 0.8899], ["O", "2a", 0.0477, 0.3064, 0.1996], ["O", "2a", 0.3334, 0.5097, 0.4933], ["O", "2a", 0.4433, 0.8136, 0.7669], ["O", "2a", 0.3317, 0.9881, 0.1595]], "relaxed_in": "r²SCAN", "starting_structure": "a calculated one from the Materials Project"}, "values": {"sites": {"Mg": {"Vzz_1e21_V_per_m2": 2.43, "asymmetry": 0.86, "Vzz_axis": "towards a neighbouring O", "isotope": "25Mg", "quadrupole_coupling_size_MHz": 11.7, "highest_NQR_line_MHz": 3.16}, "Cr1": {"Vzz_1e21_V_per_m2": 2.61, "asymmetry": 0.69, "isotope": "53Cr", "quadrupole_coupling_size_MHz": 9.47, "highest_NQR_line_MHz": 5.1}, "Cr2": {"Vzz_1e21_V_per_m2": 5.63, "asymmetry": 0.19, "isotope": "53Cr", "quadrupole_coupling_size_MHz": 20.4, "highest_NQR_line_MHz": 10.3}, "O1": {"Vzz_1e21_V_per_m2": 3.72, "asymmetry": 0.96, "isotope": "17O", "quadrupole_coupling_size_MHz": 2.3, "highest_NQR_line_MHz": 0.613}, "O2": {"Vzz_1e21_V_per_m2": -3.56, "asymmetry": 0.7, "isotope": "17O", "quadrupole_coupling_size_MHz": 2.2, "highest_NQR_line_MHz": 0.612}, "O3": {"Vzz_1e21_V_per_m2": -5.7, "asymmetry": 0.52, "isotope": "17O", "quadrupole_coupling_size_MHz": 3.53, "highest_NQR_line_MHz": 1.01}, "O4": {"Vzz_1e21_V_per_m2": 3.94, "asymmetry": 0.9, "isotope": "17O", "quadrupole_coupling_size_MHz": 2.44, "highest_NQR_line_MHz": 0.656}, "O5": {"Vzz_1e21_V_per_m2": 5.84, "asymmetry": 0.46, "isotope": "17O", "quadrupole_coupling_size_MHz": 3.62, "highest_NQR_line_MHz": 1.05}, "O6": {"Vzz_1e21_V_per_m2": -4.47, "asymmetry": 0.98, "isotope": "17O", "quadrupole_coupling_size_MHz": 2.76, "highest_NQR_line_MHz": 0.734}, "O7": {"Vzz_1e21_V_per_m2": -5.55, "asymmetry": 0.57, "isotope": "17O", "quadrupole_coupling_size_MHz": 3.43, "highest_NQR_line_MHz": 0.974}}}, "ground_state": {"method": "r²SCAN", "program": "dft", "energy_above_hull_meV_per_atom": 54, "magnetic_order": "none"}, "notes_on_the_results": {"notes": ["Where the asymmetry is near 1, Vzz's sign and axis say little.", "The remaining notes are on the crystal's structure and ground state.", "The crystal's relaxation moved far from the starting structure.", "The crystal lies 54 meV per atom above another structure of this formula, one from our own calculations in space group R-3."]}, "run_times": {"this_property": ["r²SCAN single point with electric field gradients (20 atoms, 144 k-points): 15 s on 16 vCPUs (AMD EPYC)."]}}